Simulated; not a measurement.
{"formula": "Lu0.375Sc0.625VO4", "space_group": "I4_1/amd", "property": "random alloy", "of": {"alloy": "Lu1-xScxVO4", "x": 0.625}, "method": {"name": "r²SCAN on a special quasirandom cell of 96 atoms, at 0 K and without the entropy of mixing; the gap is HSE06's without spin–orbit coupling, self-consistent on one k-point, plus what a dense mesh adds in the end members, and with degenerate band edges averaged", "program": "The DFT code, and icet 4.0 for the arrangement", "known_error": "In our tests on 35 oxides of early transition metals to which it gave over 4 eV, HSE06's gap was always wider than the measured one, mostly an edge of absorption, by 1.0 eV on average; in 15 alloys, mostly of tetrahedral semiconductors, its bowing was 0.2 eV off on average."}, "notes": ["In our tests two codes' mixing energies differed by up to 1.3 meV per atom, which here would be 0.03 eV in the interaction parameter.", "The distances are means over each shared site's 8 nearest atoms.", "The formation energy is relative to hcp Sc (ferromagnetic in r²SCAN, unlike the real metal; the moments lower that metal by about 40 meV per Sc atom), hcp Lu (ferromagnetic in r²SCAN, unlike the real metal; the moments lower that metal by about 25 meV per Lu atom), bcc V and O₂ molecules."], "structure": {"origin_choice": 2, "cell": {"a": 6.872, "c": 6.153}, "sites": [[{"Lu": 0.375, "Sc": 0.625}, "4a", 0, 0.75, 0.125], ["V", "4b", 0, 0.25, 0.375], ["O", "16h", 0, 0.0595, 0.198]], "relaxed_in": "r²SCAN", "starting_structure": "one between the relaxed LuVO4 and ScVO4, both begun in the structure of LuVO4, which is a measured one from the Crystallography Open Database"}, "values": {"band_gap_eV": 4.26, "band_gap_with_spin_orbit_eV": 4.26, "gap_type": "direct", "valence_top_at": "Γ", "conduction_bottom_at": "Γ", "bowing_at_this_x_eV": 0.08, "end_members_gaps_in_this_structure_eV": {"LuVO4": 4.48, "ScVO4": 4.16}, "mixing_energy_meV_per_atom": 4.2, "interaction_parameter_eV_per_shared_site": 0.107, "formation_energy_eV_per_atom": -3.175, "density_g_per_cm3": 4.77, "volume_Å3_per_atom": 12.11, "volume_above_vegards_law_percent": 0.1, "mean_nearest_neighbour_distances_Å": {"Lu–O": 2.31, "Sc–O": 2.26}}, "ground_state": {"method": "r²SCAN", "program": "dft", "energy_above_hull_meV_per_atom": 4}, "notes_on_the_results": {"notes": ["The structure is the supercell's average, in LuVO4's symmetry, and the atoms lie up to 0.09 Å from its sites. A learned potential took the relaxation's first steps, and DFT finished it."]}, "run_times": {"this_property": ["r²SCAN single point, 2 runs (12 atoms): 7 s (4×4×4 k-mesh, spin-polarised) and 7 s (256 k-points) on 4 vCPUs.", "r²SCAN relaxation (12 atoms, 4×4×4 k-mesh, 5 steps): 8 s on 4 vCPUs (AMD EPYC 9R45).", "r²SCAN single point with band energies, 2 runs (12 atoms, 4×4×4 k-mesh): 4 s (bands at 4 k-points) and 6 s (bands at 60 k-points) on 4 vCPUs (AMD EPYC).", "The learned potential PET-OMat, first guess at the structure, which DFT may not use (12 atoms): 9 s on 4 vCPUs (AMD EPYC).", "r²SCAN single point, 4 runs (12 atoms): from 6 s (4×4×4 k-mesh) to 10 s (256 k-points) on 4 vCPUs (AMD EPYC), summing to 31 s.", "r²SCAN relaxation (12 atoms, 4×4×4 k-mesh, 6 steps): 9 s on 4 vCPUs (AMD EPYC).", "r²SCAN relaxation (96 atoms, 2×2×2 k-mesh, 4 steps): 41 s on 16 vCPUs (AMD EPYC).", "r²SCAN single point with band energies, 5 runs: from 5 s (12 atoms, 2×2×2 k-mesh, bands at 1 k-point) to 41 s (96 atoms, 1 k-point, bands at 1 k-point) on 4 vCPUs (AMD EPYC), summing to 68 s.", "The learned potential PET-MAD, relaxations of the shaken end members, with the choice of their supercell (96 atoms): 54 s on 4 vCPUs (AMD EPYC).", "HSE06 single point with band energies, 4 runs (12 atoms, bands at 1 k-point): from 7 s (32 k-points) to 12 s (2×2×2 k-mesh) on 16 vCPUs (AMD EPYC), summing to 39 s.", "icet and the learned potential PET-MAD, search for a special quasirandom structure, and its relaxation to start DFT from (96 atoms): 42 s on 4 vCPUs (AMD EPYC).", "r²SCAN+SOC single point with band energies, 2 runs (12 atoms, 2×2×2 k-mesh, bands at 1 k-point): 7 to 8 s each on 4 vCPUs (AMD EPYC).", "HSE06 single point with unfolded bands (96 atoms, 1 k-point, bands at 1 k-point): 13 min on 16 vCPUs (AMD EPYC).", "Together these used 4.0 vCPU-hours.", "Its runs, timed or not, include those on its pure end members."]}}